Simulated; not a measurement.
{"formula": "SrMn(SO4)2", "space_group": "R-3", "property": "band gap", "method": {"name": "HSE06, without phonons or spin–orbit coupling", "program": "dft", "known_error": "We have no test on such salts of divalent manganese, and in our tests on ten ionic halides without moments, to which it gave 4 to 6 eV, HSE06 was 1.1 to 2.6 eV narrower than the measured band gap."}, "notes": ["The least direct gap is taken within one spin.", "Excitations within a partly filled d shell can absorb light far below this gap.", "Coordinates of k are in the reciprocal axes of the conventional cell.", "The remaining notes are on the crystal's structure and ground state.", "r²SCAN+U can choose the wrong magnetic order, or give one to a crystal that really has none."], "caution": "The crystal's structure or ground state is in some doubt; see the notes after the results.", "structure": {"cell": {"a": 4.851, "c": 21.482}, "sites": [["Sr", "3a", 0, 0, 0], ["Mn", "3b", 0, 0, 0.5], ["S", "6c", 0, 0, 0.2498], ["O", "6c", 0, 0, 0.3188], ["O", "18f", 0.0045, 0.2923, 0.7716]], "relaxed_in": "r²SCAN+U (U = 1.7 eV on Mn)", "starting_structure": "a calculated one from the Alexandria database"}, "values": {"band_gap_eV": 6.28, "gap_type": "indirect", "valence_top_at": "zone-boundary point k = (0.5, 0, 0.5)", "conduction_bottom_at": "Γ", "least_direct_gap_eV": 6.68, "least_direct_gap_at": "Γ", "sizes_of_the_largest_moments_within_atomic_spheres_μB": {"Mn": 4.34}}, "ground_state": {"method": "r²SCAN+U", "program": "dft", "energy_above_hull_meV_per_atom": 23, "band_gap_eV": 5.17, "magnetic_order": "ferromagnetic", "kind_of_order_is_decided_in_this_method": false}, "notes_on_the_results": {"notes": ["Both edges belong to the majority spin.", "The remaining notes are on the crystal's structure and ground state.", "The magnetic order is undecided, since the lowest states are too close to rank with confidence.", "The gap depends on the order: in r²SCAN+U and on the same k-points, another state, with opposed spins and no net moment, has a gap that is 0.19 eV wider."]}, "run_times": {"this_property": ["HSE06 single point (12 atoms, 32 k-points, spin-polarised): 16 s on 16 vCPUs (AMD EPYC)."]}}